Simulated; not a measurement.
{"material": "amorphous SiO₂/largely crystalline HfO₂ with an oxide layer of 75% Y and 25% La", "family": "dipole layers between amorphous silica and largely crystalline hafnia", "design": {"dopant": "Y", "codopant": "La", "share": 25}, "added_cations_1e14_per_cm2": {"La": 1.81, "Y": 5.44}, "method": "Learned potentials made this structure. NEP89 quenched the two films, and PET-MAD relaxed them, and then, with every mass set to 25 u, melted the middle of the stack at 5000 K, held it at 3200 K for 4.5 ps, cooled it to 1400 K in 9 ps and then to 100 K, and relaxed it. r²SCAN at 500 eV (PAW, Γ point, dipole correction) then relaxed it for up to 12 steps, towards 0.12 eV/Å. Atoms tagged 0 stayed where the potentials put them, and those tagged 2 moved as one body. The undoped stacks' and crystalline oxides' values were calculated beforehand in the DFT code, with the same PAW files. A threshold shift is the vacuum step of a blank, which is the same stack with a layer of HfO₂, less this stack's.", "check_against_measurements": "This method missed its check: for six elements, differences between mean shifts were 0.32 V off, where 0.25 was allowed and predicting no change gives 0.44. That supports a large change's direction, and not its size. The other quantities are unchecked. Measured with Y alone, in other stacks: −0.14 V for 0.1 nm of its oxide, and −0.22 V for 0.7 nm (Zheng et al., IEEE Transactions on Electron Devices, 2022).", "limits": "There is no silicon channel, gate metal or fixed charge, and the layer was put at the interface by hand. The potentials have no explicit long-range electrostatics. PET-MAD's energies favour large dipoles more than r²SCAN's do, so it probably exaggerates differences between layers. The slab's free faces can set its gap. The melt's height is fixed by an assumed volume for each oxide, which the added thickness mostly repeats.", "note": "This is one small glass. Its step scatters from glass to glass by 0.6 to 1.2 V, depending on the layer, so only the mean of many is a prediction. A state's shares are as the DFT code divides it among the atoms, and another division would give other shares.", "zero_of_the_shifts": "The blank only adds HfO₂ to HfO₂, which should shift nothing, yet its vacuum step lies 0.26 ± 0.05 V from that of the stack with no layer, for an unknown cause. So the zero of these shifts is unsure by about that much, and those from the blank were mostly more negative than the measured ones.", "threshold_shift_of_all_cells_V": {"mean": -0.357, "standard_error": 0.072, "cells": 128, "mean_from_the_stack_with_no_layer": -0.092}, "r2SCAN": {"vacuum_step_hafnia_less_silica_eV": -0.845, "slab_gap_eV": 3.992, "highest_filled_state_shares": {"O": 0.96, "Si": 0.02, "Hf": 0.0, "Y": 0.02, "La": 0.0}, "lowest_empty_state_shares": {"O": 0.41, "Si": 0.0, "Hf": 0.57, "Y": 0.01, "La": 0.0}, "threshold_shift_V": -0.543, "largest_force_left_eV_per_angstrom": 0.576, "dopants": {"La": {"effective_coordination_number": 5.32, "oxygen_bond_angstrom": 2.425, "share_of_its_oxygens_on_Si": 0.62, "share_of_its_oxygens_on_Hf": 0.31}, "Y": {"effective_coordination_number": 5.21, "oxygen_bond_angstrom": 2.259, "share_of_its_oxygens_on_Si": 0.28, "share_of_its_oxygens_on_Hf": 0.64}}, "Si_O_Si_bridges": 43, "oxygens_on_one_Si": 10, "O_O_bonds": 0}, "structure_from_the_learned_potentials": {"cell_angstrom": [10.5, 10.5, 29.0], "elements": "O O O Si O O Si Si O O O O O O Si O O Si Si O O O Si O O Si Si Si Si O O O Si Si O O O O O O O O O Si O Si O O O O O O Si Si Si O Si O Si O Si O O Si O Si Si O O O O O O O Hf O O O Hf O O O Hf O O O O Hf Hf Hf O Hf Hf Hf O Hf Hf O Hf O Hf Hf O O O Hf Hf O O O O O Hf O O O Hf O O O Hf Hf O Hf O Hf Hf O O O O O O O O O Hf O O O O O O O O O Y O Y La O O Y La Y O O O Y O O O Y O", "tags": "00101011101100111000011000001111010101111000110011001100011111110000110021212221121112122211212111211121221221111212221222212111111222112222121211111111111111111111", "positions_angstrom": [[1.993, 1.491, 8.739], [4.124, 2.274, 7.342], [0.534, 0.117, 11.104], [9.264, 4.665, 5.818], [8.441, 0.174, 10.426], [5.684, 2.677, 5.311], [4.498, 10.068, 9.415], [4.562, 2.448, 10.663], [8.604, 2.504, 9.277], [8.797, 4.752, 7.373], [9.179, 9.607, 12.777], [0.805, 5.836, 9.677], [2.145, 7.383, 7.803], [10.11, 0.345, 8.495], [6.546, 4.943, 10.757], [9.413, 1.669, 12.51], [3.606, 3.297, 9.657], [0.971, 0.713, 7.732], [4.201, 2.12, 5.737], [4.209, 0.537, 5.375], [8.827, 8.846, 5.828], [3.419, 2.603, 14.541], [8.586, 0.749, 8.908], [0.707, 1.694, 6.449], [6.186, 9.282, 5.807], [2.077, 8.446, 6.57], [9.853, 7.606, 6.138], [4.667, 9.713, 6.195], [4.062, 1.491, 13.559], [4.491, 8.295, 12.492], [5.608, 3.623, 11.148], [6.854, 4.772, 9.149], [0.854, 7.152, 8.767], [6.579, 0.731, 14.887], [7.365, 2.613, 7.442], [1.055, 3.91, 11.452], [4.688, 10.034, 7.784], [2.993, 9.876, 10.018], [2.733, 5.999, 11.561], [0.837, 8.382, 9.834], [3.425, 0.012, 13.618], [10.065, 7.369, 7.764], [2.804, 2.816, 5.164], [7.881, 3.848, 8.36], [5.035, 1.049, 9.967], [7.878, 8.735, 13.282], [1.689, 9.894, 7.174], [1.978, 3.761, 7.441], [5.688, 1.384, 13.682], [5.629, 6.292, 11.048], [3.549, 8.567, 5.894], [7.71, 10.076, 7.831], [3.194, 8.934, 13.249], [1.226, 5.504, 11.268], [2.926, 2.761, 8.31], [8.186, 3.61, 5.145], [1.425, 3.113, 6.055], [5.367, 8.838, 10.046], [9.519, 0.337, 11.666], [7.02, 8.292, 12.013], [5.586, 7.918, 11.366], [0.205, 6.083, 12.425], [9.634, 6.388, 18.3], [1.598, 9.44, 10.764], [9.304, 6.249, 5.402], [7.235, 2.443, 5.82], [7.643, 9.903, 6.22], [7.726, 0.898, 5.529], [7.861, 4.902, 11.595], [3.801, 2.144, 12.062], [0.268, 4.088, 5.485], [0.856, 7.983, 5.586], [8.401, 4.759, 23.802], [9.542, 8.311, 20.139], [1.856, 3.006, 23.426], [7.082, 4.655, 16.261], [8.398, 1.26, 23.798], [0.385, 10.007, 22.041], [9.771, 8.256, 22.328], [2.53, 7.102, 17.747], [4.377, 9.984, 18.297], [0.383, 3.008, 22.039], [5.71, 8.381, 18.407], [6.951, 1.148, 19.895], [9.461, 4.701, 20.256], [3.108, 10.014, 21.843], [4.39, 8.122, 20.061], [1.857, 10.007, 23.429], [1.857, 6.506, 23.422], [7.108, 6.507, 23.43], [9.485, 3.054, 18.26], [3.202, 3.174, 19.715], [4.523, 8.259, 22.325], [3.048, 9.849, 19.766], [3.151, 8.259, 23.795], [8.258, 9.933, 19.676], [5.91, 4.48, 17.887], [9.532, 10.092, 17.965], [7.104, 3.006, 23.427], [1.6, 10.392, 18.561], [8.07, 2.887, 19.747], [8.14, 6.466, 19.699], [0.708, 1.258, 23.855], [5.187, 7.888, 16.505], [3.151, 4.756, 23.793], [9.771, 1.257, 22.327], [0.202, 4.673, 18.573], [5.96, 8.261, 23.855], [5.633, 3.006, 22.037], [4.141, 5.083, 17.001], [0.142, 1.55, 16.289], [0.131, 8.184, 15.988], [5.67, 1.108, 18.173], [3.11, 6.509, 21.839], [5.012, 6.128, 14.504], [5.636, 6.509, 22.04], [4.518, 1.256, 22.327], [0.71, 4.76, 23.852], [6.679, 6.535, 18.078], [8.359, 10.008, 21.844], [7.106, 10.007, 23.427], [9.769, 4.758, 22.328], [8.401, 8.257, 23.8], [3.563, 6.811, 15.902], [0.71, 8.254, 23.853], [2.969, 6.573, 19.683], [0.207, 1.277, 18.264], [1.797, 4.936, 19.744], [7.021, 4.633, 19.665], [3.951, 1.278, 20.184], [7.073, 8.227, 19.958], [8.358, 6.507, 21.844], [0.386, 6.507, 22.033], [5.959, 4.757, 23.852], [9.592, 1.226, 20.124], [6.954, 9.885, 18.042], [4.522, 4.757, 22.323], [5.957, 1.257, 23.853], [3.104, 3.003, 21.84], [3.15, 1.259, 23.803], [6.997, 2.704, 17.913], [8.355, 3.011, 21.843], [1.829, 8.177, 20.02], [5.637, 10.008, 22.034], [1.952, 8.847, 12.223], [2.363, 5.391, 14.871], [0.433, 8.279, 18.214], [8.012, 1.414, 15.188], [8.842, 3.261, 16.035], [3.831, 4.825, 13.004], [2.805, 8.145, 14.58], [5.647, 0.824, 16.187], [6.781, 6.658, 15.55], [9.78, 10.141, 15.332], [0.206, 6.253, 14.624], [4.433, 2.833, 18.122], [9.458, 4.467, 14.397], [4.317, 4.843, 20.09], [2.547, 3.623, 16.287], [8.392, 7.543, 14.244], [7.059, 9.699, 14.372], [0.537, 4.616, 16.623], [9.577, 3.839, 12.322], [1.67, 2.795, 18.426]]}, "structure_after_r2SCAN": {"cell_angstrom": [10.5, 10.5, 29.0], "elements": "O O O Si O O Si Si O O O O O O Si O O Si Si O O O Si O O Si Si Si Si O O O Si Si O O O O O O O O O Si O Si O O O O O O Si Si Si O Si O Si O Si O O Si O Si Si O O O O O O O Hf O O O Hf O O O Hf O O O O Hf Hf Hf O Hf Hf Hf O Hf Hf O Hf O Hf Hf O O O Hf Hf O O O O O Hf O O O Hf O O O Hf Hf O Hf O Hf Hf O O O O O O O O O Hf O O O O O O O O O Y O Y La O O Y La Y O O O Y O O O Y O", "tags": "00101011101100111000011000001111010101111000110011001100011111110000110021212221121112122211212111211121221221111212221222212111111222112222121211111111111111111111", "positions_angstrom": [[1.993, 1.491, 8.739], [4.124, 2.274, 7.342], [0.573, 0.058, 11.122], [9.264, 4.665, 5.818], [8.444, 0.147, 10.398], [5.684, 2.677, 5.311], [4.517, 9.941, 9.385], [4.653, 2.246, 10.552], [8.613, 2.516, 9.281], [8.797, 4.752, 7.373], [9.153, 9.458, 12.601], [0.742, 5.791, 9.612], [2.145, 7.383, 7.803], [10.11, 0.345, 8.495], [6.511, 4.809, 10.831], [9.41, 1.637, 12.412], [3.682, 3.212, 9.656], [0.971, 0.713, 7.732], [4.201, 2.12, 5.737], [4.209, 0.537, 5.375], [8.827, 8.846, 5.828], [3.546, 2.323, 14.31], [8.584, 0.728, 8.899], [0.707, 1.694, 6.449], [6.186, 9.282, 5.807], [2.077, 8.446, 6.57], [9.853, 7.606, 6.138], [4.667, 9.713, 6.195], [4.199, 1.218, 13.361], [4.613, 8.157, 12.325], [5.715, 3.377, 11.07], [7.005, 4.772, 9.276], [0.854, 7.152, 8.767], [6.623, 0.351, 14.556], [7.365, 2.613, 7.442], [1.195, 3.9, 11.432], [4.688, 10.034, 7.784], [3.026, 9.846, 10.03], [2.682, 6.068, 11.443], [0.872, 8.342, 9.857], [3.609, -0.246, 13.572], [10.065, 7.369, 7.764], [2.804, 2.816, 5.164], [7.881, 3.848, 8.36], [5.182, 0.883, 9.876], [7.875, 8.478, 12.945], [1.689, 9.894, 7.174], [1.978, 3.761, 7.441], [5.821, 1.21, 13.413], [5.473, 6.076, 10.9], [3.549, 8.567, 5.894], [7.71, 10.076, 7.831], [3.344, 8.703, 13.169], [1.208, 5.521, 11.19], [2.926, 2.761, 8.31], [8.186, 3.61, 5.145], [1.425, 3.113, 6.055], [5.336, 8.622, 9.856], [9.535, 0.259, 11.639], [7.124, 7.959, 11.628], [5.596, 7.697, 11.162], [0.123, 5.972, 12.31], [10.059, 5.648, 17.918], [1.644, 9.388, 10.801], [9.304, 6.249, 5.402], [7.235, 2.443, 5.82], [7.643, 9.903, 6.22], [7.726, 0.898, 5.529], [7.656, 4.916, 11.922], [3.819, 1.844, 11.876], [0.268, 4.088, 5.485], [0.856, 7.983, 5.586], [8.902, 3.988, 23.372], [9.994, 7.546, 19.769], [2.358, 2.235, 22.996], [7.272, 3.887, 15.916], [8.9, 0.488, 23.368], [0.886, 9.236, 21.611], [10.272, 7.485, 21.897], [2.967, 6.694, 17.284], [4.81, 9.177, 17.838], [0.884, 2.237, 21.609], [6.237, 7.682, 17.852], [7.355, 0.371, 19.549], [9.953, 3.921, 19.855], [3.609, 9.243, 21.413], [4.918, 7.345, 19.588], [2.358, 9.236, 22.998], [2.358, 5.734, 22.992], [7.609, 5.735, 23.0], [9.8, 2.326, 17.818], [3.576, 2.44, 19.302], [5.024, 7.488, 21.894], [3.502, 9.03, 19.327], [3.652, 7.488, 23.364], [8.664, 9.242, 19.3], [6.279, 3.855, 17.633], [9.953, 9.321, 17.704], [7.605, 2.235, 22.997], [2.004, 9.7, 18.263], [8.457, 2.133, 19.365], [8.578, 5.771, 19.313], [1.21, 0.486, 23.424], [5.89, 7.092, 15.939], [3.653, 3.985, 23.363], [10.272, 0.486, 21.897], [0.556, 3.91, 18.174], [6.461, 7.489, 23.425], [6.134, 2.234, 21.606], [4.497, 4.739, 16.961], [0.214, 0.727, 15.922], [0.252, 7.482, 15.758], [5.947, 0.439, 17.853], [3.611, 5.737, 21.408], [5.185, 5.394, 14.008], [6.137, 5.737, 21.61], [5.02, 0.485, 21.897], [1.211, 3.988, 23.422], [7.091, 5.788, 17.842], [8.86, 9.236, 21.413], [7.608, 9.236, 22.997], [10.27, 3.986, 21.897], [8.903, 7.486, 23.37], [4.059, 6.365, 15.524], [1.212, 7.483, 23.423], [3.558, 5.832, 19.106], [0.585, 0.56, 17.839], [2.292, 4.262, 19.107], [7.5, 3.918, 19.364], [4.469, 0.543, 19.658], [7.53, 7.578, 19.478], [8.859, 5.736, 21.414], [0.887, 5.735, 21.603], [6.46, 3.986, 23.421], [10.031, 0.526, 19.714], [7.397, 9.284, 17.505], [5.023, 3.986, 21.892], [6.458, 0.485, 23.423], [3.606, 2.231, 21.41], [3.651, 0.487, 23.372], [7.254, 2.005, 17.671], [8.856, 2.239, 21.413], [2.347, 7.366, 19.636], [6.139, 9.237, 21.604], [2.032, 8.739, 12.226], [2.638, 5.022, 14.711], [0.871, 7.573, 17.914], [8.087, 0.899, 14.897], [9.169, 2.614, 15.614], [3.618, 4.426, 12.624], [3.138, 7.793, 14.459], [5.711, 0.322, 15.862], [7.22, 5.564, 14.571], [9.47, 9.323, 15.375], [0.496, 5.744, 14.559], [4.687, 2.239, 17.645], [9.346, 4.272, 14.159], [4.781, 4.04, 19.692], [2.979, 3.234, 16.111], [8.414, 7.311, 13.912], [6.904, 9.372, 13.9], [0.806, 3.872, 16.172], [9.558, 3.744, 12.067], [1.988, 2.073, 18.042]]}, "run_times": ["melt and quench of 2 cells with the learned potential PET-MAD, 64 runs (164 atoms): 2,254 to 5,238 s each on 4 vCPUs (AMD EPYC, Intel Xeon).", "r²SCAN relaxation, 128 runs (164 atoms): 128 to 759 s each on 16 vCPUs (AMD EPYC, Intel Xeon).", "HSE06 single point, 4 runs (164 atoms): 476 to 512 s each on 16 vCPUs (AMD EPYC)."]}